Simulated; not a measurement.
{"formula": "La3HfP4", "space_group": "Cmmm", "property": "electric field gradients and quadrupole couplings", "method": {"name": "r²SCAN", "program": "dft", "known_error": "In our tests on 74 crystals, 83 quadrupole couplings of various elements lay typically 10% from the measured ones, and within 25% four times in five, though small ones can be far off."}, "notes": ["The gradients are for atoms at rest. Vzz is the tensor's principal value of largest size. A coupling is the size of eQVzz/h, for the isotope's tabulated quadrupole moment Q (Stone, IAEA, INDC(NDS)-0833, 2021). A site's number counts its element's sites in the structure's order.", "Spin–orbit coupling is left out, which can move the gradients at and beside Hf. In our tests it moved some heavy elements' by next to nothing, and Bi's in Bi₂Se₃ by over half."], "caution": "Some of these results are doubtful; see the notes after them.", "values": {"sites": {"La1": {"Vzz_1e21_V_per_m2": -0.42, "asymmetry": 1.0, "isotope": "139La", "quadrupole_coupling_size_MHz": 2.08, "highest_NQR_line_MHz": 0.398}, "La2": {"Vzz_1e21_V_per_m2": 1.15, "asymmetry": 0.91, "Vzz_axis": "at 18° to its shortest bond (to P)", "isotope": "139La", "quadrupole_coupling_size_MHz": 5.73, "highest_NQR_line_MHz": 1.12}, "Hf": {"Vzz_1e21_V_per_m2": -6.47, "asymmetry": 0.15, "isotope": "177Hf", "quadrupole_coupling_size_MHz": 527, "highest_NQR_line_MHz": 113}, "P1": {"Vzz_1e21_V_per_m2": -2.29, "asymmetry": 0.21}, "P2": {"Vzz_1e21_V_per_m2": 2.04, "asymmetry": 0.06}}}, "structure": {"cell": {"a": 8.298, "b": 11.646, "c": 4.111}, "sites": [["La", "2a", 0, 0, 0], ["La", "4f", 0.25, 0.25, 0.5], ["Hf", "2b", 0.5, 0, 0], ["P", "4h", 0.2759, 0, 0.5], ["P", "4i", 0, 0.2656, 0]], "relaxed_in": "r²SCAN", "starting_structure": "a calculated one from the Alexandria database"}, "ground_state": {"method": "r²SCAN", "program": "dft", "energy_above_hull_meV_per_atom": 69, "magnetic_order": "none"}, "notes_on_the_results": {"notes": ["At La1, a coarser mesh of k-points changes the gradient by 6%.", "At Hf, P1 and P2, a coarser mesh of k-points may change the gradient by up to a quarter, or by 0.04 × 10²¹ V/m² where it is small.", "Where the asymmetry is near 1, Vzz's sign and axis say little."]}, "run_times": {"this_property": ["r²SCAN single point with electric field gradients, 2 runs (8 atoms): 11 s (960 k-points) and 22 s (2,000 k-points) on 16 vCPUs (AMD EPYC)."]}}